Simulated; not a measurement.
{"formula": "Na3SbS4", "space_group": "P-42_1c", "property": "the optical frequencies, with the atoms that move in each", "method": {"name": "lattice dynamics at Γ, starting from the crystal as relaxed in HSE06", "program": "our DFT code", "run_in": "HSE06", "as_run": ["Our DFT code calculated the vibrations at Γ by perturbation theory in HSE06, for the relaxed crystal. The force constants come from a coarser k-mesh than usual, and are corrected by the change that r²SCAN shows between the two."], "in_general": "The harmonic frequencies at the zone centre of the primitive cell are calculated in the ground state's own method and magnetic order, for a metal or an insulator. They leave out the longitudinal shift, anharmonicity and the rest of the zone, so they can't show that a crystal is stable. Against 15 or more crystals' measurements, r²SCAN's and HSE06's highest frequency was typically 2 or 3% off, more if soft. Our DFT code gives the force constants, or VASP the forces on displaced atoms, from which our own scripts take them. The scripts impose the crystal's symmetry and the acoustic sum rule, and find the modes."}, "notes": ["Our DFT code calculated the vibrations at Γ by perturbation theory in HSE06, for the relaxed crystal. The force constants come from a coarser k-mesh than usual, and are corrected by the change that r²SCAN shows between the two."], "structure": {"cell": {"a": 7.181, "c": 7.343}, "sites": [["Na", "2a", 0, 0, 0], ["Na", "4d", 0, 0.5, 0.0815], ["Sb", "2b", 0, 0, 0.5], ["S", "8e", 0.1693, 0.2073, 0.3197]], "relaxed_in": "HSE06", "starting_structure": "a measured one from the Crystallography Open Database"}, "values": {"lowest_optical_vibration_at_Γ_in_cm⁻¹": 22, "highest_vibration_at_Γ_without_the_longitudinal_shift_in_cm⁻¹": 402}, "notes_on_the_results": {"notes": ["Optical vibrations at Γ in cm⁻¹, each with the element that has the largest share of its kinetic energy: 22 (×2, 57% Na), 50 (×2, 84% Na), 62 (84% Na), 65 (96% Na), 72 (×2, 44% S), 72 (56% Sb), 83 (×2, 50% S), 107 (×2, 80% S), 108 (96% S), 123 (58% S), 124 (×2, 86% Na), 130 (91% Na), 133 (51% S), 134 (90% Na), 134 (×2, 90% Na), 138 (67% Na), 153 (100% S), 157 (×2, 56% Na), 163 (73% S), 169 (×2, 84% Na), 173 (90% S), 177 (91% S), 192 (74% S), 192 (×2, 65% S), 195 (95% S), 211 (×2, 70% S), 372 (100% S), 375 (100% S), 388 (78% S), 390 (×2, 77% S), 400 (73% S), 402 (×2, 72% S). In a polar crystal these are the transverse frequencies.", "Each element's frequency in cm⁻¹, if one of its atoms moved in every primitive cell, all in step, with the other atoms held, as a root mean square over sites and directions: Na 124, Sb 215 and S 237. The root mean square of all the frequencies at Γ, with the three acoustic ones as zero, is 199 cm⁻¹."]}, "run_times": {"this_calculation": ["Our DFT code, HSE06 DFPT Γ-point phonons with their ground state (16 atoms, 3×3×3 k-mesh): 3.7 min on 32 vCPUs (AMD EPYC).", "Our DFT code, r²SCAN DFPT Γ-point phonons with their ground state, 2 runs (16 atoms): 32 s (3×3×3 k-mesh) and 32 s (36 k-points) on 16 vCPUs (AMD EPYC).", "Together these used 2.2 vCPU-hours."]}}